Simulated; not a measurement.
{"material": "amorphous Ge₅Te₈₅Se₁₀", "nominal_atomic_percent": {"Ge": 5.0, "Se": 10.0, "Te": 85.0}, "how_its_cells_were_made": "A learned potential (a NEP) cooled 6 melts of about 100 atoms (starting temperature 1200 K) at 0.7 K/ps, under 0.3 GPa, and another, PET-MAD, annealed them. VASP, in r²SCAN+rVV10 without spin, then relaxed each glass's atoms and volume at 0 K. The melts were cooled under a load, which was chosen to bring six trial glasses near their measured densities. So fast a quench leaves more disorder than a real glass has, and the composition may really crystallise or unmix.", "cell": "Number 5 of 6. One cell's values scatter about the glass's.", "atoms_in_the_cell": {"Ge": 5, "Se": 10, "Te": 85}, "structure": {"method": "A learned potential's quench, last relaxed in r²SCAN+rVV10 by our DFT code.", "cubic_cell_side_angstrom": 15.309, "positions_angstrom": {"Ge": [[2.12, 6.25, 5.04], [3.33, 3.05, 5.53], [7.41, 10.51, 14.1], [9.46, 10.11, 11.73], [0.21, 4.62, 5.01]], "Se": [[14.26, 2.52, 5.03], [14.12, 6.37, 5.93], [12.7, 8.73, 9.49], [8.11, 10.3, 1.06], [9.16, 10.36, 9.4], [5.61, 6.46, 10.71], [8.69, 12.12, 12.83], [11.64, 9.63, 12.51], [7.92, 8.6, 12.77], [4.26, 5.22, 5.02]], "Te": [[5.91, 7.84, 8.22], [3.34, 8.08, 14.08], [5.2, 13.28, 8.06], [5.54, 12.76, 11.76], [9.3, 0.5, 12.33], [13.95, 13.61, 8.42], [3.17, 13.51, 2.17], [10.91, 13.89, 2.57], [13.38, 6.79, 11.06], [4.27, 2.84, 11.63], [12.94, 1.53, 14.17], [6.93, 3.28, 10.54], [3.11, 3.78, 1.48], [2.31, 10.97, 1.65], [3.9, 4.96, 9.6], [5.31, 9.3, 5.65], [11.33, 4.56, 8.27], [11.61, 3.48, 1.94], [11.74, 14.94, 5.1], [10.28, 0.57, 8.78], [13.61, 14.07, 0.45], [14.93, 10.16, 9.45], [10.37, 2.92, 10.35], [6.17, 0.63, 2.29], [11.39, 13.13, 14.4], [7.84, 4.61, 7.31], [5.23, 7.75, 2.54], [8.32, 7.27, 3.8], [14.63, 8.91, 3.77], [0.5, 1.09, 10.87], [0.46, 13.48, 14.0], [13.98, 2.17, 2.54], [13.87, 4.65, 9.41], [5.68, 10.44, 1.94], [1.48, 2.06, 13.23], [8.71, 4.63, 4.57], [5.9, 10.35, 9.88], [13.16, 0.47, 11.74], [0.59, 9.77, 6.91], [1.46, 3.35, 7.3], [14.51, 12.96, 5.73], [4.39, 0.65, 8.59], [3.65, 13.33, 4.92], [2.45, 1.87, 3.3], [2.19, 12.17, 9.22], [1.44, 7.41, 2.68], [3.22, 9.87, 10.35], [8.64, 7.13, 8.12], [14.33, 11.64, 12.62], [2.21, 5.65, 13.39], [2.99, 13.97, 11.38], [9.5, 1.63, 2.29], [11.57, 4.41, 14.09], [7.81, 1.81, 14.28], [5.94, 3.26, 1.54], [11.34, 11.66, 6.06], [11.14, 7.96, 3.78], [1.56, 6.06, 10.74], [15.27, 4.97, 2.23], [7.86, 10.28, 5.28], [8.02, 4.85, 13.39], [6.62, 14.64, 15.18], [11.26, 10.29, 15.03], [14.82, 11.3, 2.24], [3.84, 0.63, 13.84], [14.18, 7.69, 15.17], [11.79, 5.5, 5.17], [1.46, 14.71, 5.85], [4.94, 11.37, 14.23], [8.64, 5.92, 0.71], [11.1, 7.25, 0.31], [7.62, 13.98, 6.94], [5.73, 6.95, 15.17], [9.55, 1.41, 5.08], [14.26, 5.07, 13.89], [7.2, 0.5, 10.42], [7.21, 12.84, 4.49], [5.48, 1.81, 6.34], [11.79, 8.92, 6.37], [11.24, 12.05, 8.91], [2.4, 7.67, 7.22], [10.28, 5.78, 11.93], [12.97, 0.9, 8.03], [11.64, 11.19, 2.92], [0.28, 9.28, 13.38]]}}, "density": {"method": "The volume that VASP's r²SCAN+rVV10 gave after the learned potential's quench.", "known_error": "It was about 4% under the measured density in 32 chalcogenide glasses and films.", "g_per_cm3": 5.55}, "thermal_conductivity": {"method": "Calculated by the harmonic theory of Allen and Feldman, in r²SCAN+rVV10 without spin, by our plane-wave PAW DFT code. That relaxed the cell's atoms again at its volume, to 0.003 eV/Å, and found its force constants by perturbation theory, at 300 eV and Γ. They were interpolated to 4×4×4 wavevectors. The long-ranged forces of the Born charges are left out in this cell, and the levels there are smeared by 0.05 eV. A mode's diffusivity sums its couplings to the others by the heat flux, and we gave that sum's delta function a Gaussian's standard deviation of 0.26 meV, which is four spacings of the lower half of the modes. The modes have Bose–Einstein statistics, and the structure is frozen at every temperature. Anharmonicity, the long free paths of sound waves, any electrons' heat and a film's interfaces are left out.", "known_error": "It usually reads low, and it failed its check on changes. For about 35 chalcogenide glasses and films at room temperature, it gave a median of about 0.75 of the measured value, and 0.6 to 1.15 for eight in ten. Most bulk selenides read about 0.7, as did Ge₂Sb₂Te₅, the best-measured film, while one laboratory's films and two Te-rich glasses mostly read high. It followed the changes among bulk Ge–Ga–Se glasses, but among like tellurides it did worse than assuming none. Other temperatures are unchecked, and many such glasses soften or crystallise below 600 K.", "at_300_k_w_per_m_k": 0.131, "along_x_y_and_z_at_300_k_w_per_m_k": [0.139, 0.131, 0.123], "by_temperature_w_per_m_k": {"100 K": 0.124, "150 K": 0.128, "200 K": 0.13, "250 K": 0.13, "300 K": 0.131, "400 K": 0.131, "500 K": 0.131, "600 K": 0.132}, "notes_on_the_results": {"cautions": ["Its response to a field was very uneven, or off by over 10% by the program's estimate, so it was run again without the field."]}}, "run_times": ["r²SCAN+rVV10 relaxation, perturbation theory with a field and Allen–Feldman sums in our DFT code (100 atoms): 3,474 s on 16 vCPUs (AMD EPYC).", "r²SCAN+rVV10 relaxation, perturbation theory and Allen–Feldman sums in our DFT code (100 atoms): 3,357 s on 16 vCPUs (AMD EPYC)."]}